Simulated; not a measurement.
{"formula": "SrCoN3", "space_group": "Cmcm", "property": "electric field gradients and quadrupole couplings", "method": {"name": "r²SCAN", "program": "dft", "known_error": "In our tests on 74 crystals, none a known magnet or with a U, 83 quadrupole couplings lay typically 10% from the measured ones, but small ones can be far off, and in four salts with nearly degenerate d orbitals Fe's Mössbauer splittings were mostly 1.6 to 3 times too large."}, "notes": ["The gradients are for atoms at rest. Vzz is the tensor's principal value of largest size. A coupling is the size of eQVzz/h, for the isotope's tabulated quadrupole moment Q (Stone, IAEA, INDC(NDS)-0833, 2021). A site's number counts its element's sites in the structure's order.", "The gradients are those of the magnetic state, whose order, uneven filling of the orbitals or slight distortion can give a site a gradient or an asymmetry that the structure's symmetry forbids. Where it makes a site's atoms differ, the largest is given. An NQR line leaves out the hyperfine field of that order, which would split it.", "The remaining notes are on the crystal's structure and ground state.", "r²SCAN can give a metal moments that are too large, or that the real one lacks, and can choose the wrong order."], "caution": "Some of these results are doubtful; see the notes after them.", "structure": {"cell": {"a": 3.965, "b": 12.164, "c": 5.591}, "sites": [["Sr", "4c", 0, 0.3869, 0.25], ["Co", "4c", 0, 0.0923, 0.25], ["N", "4a", 0, 0, 0], ["N", "8g", 0.1517, 0.6955, 0.25]], "relaxed_in": "r²SCAN", "starting_structure": "a calculated one from the Open Quantum Materials Database"}, "values": {"sites": {"Sr": {"Vzz_1e21_V_per_m2": 3.9, "asymmetry": 0.43, "isotope": "87Sr", "quadrupole_coupling_size_MHz": 28.8, "highest_NQR_line_MHz": 4.72}, "Co": {"Vzz_1e21_V_per_m2": -1.89, "asymmetry": 0.01, "Vzz_axis": "along a", "isotope": "59Co", "quadrupole_coupling_size_MHz": 19.2, "highest_NQR_line_MHz": 4.11}, "N1": {"Vzz_1e21_V_per_m2": 1.19, "asymmetry": 0.79, "isotope": "14N", "quadrupole_coupling_size_MHz": 0.59, "highest_NQR_line_MHz": 0.559}, "N2": {"Vzz_1e21_V_per_m2": -2.62, "asymmetry": 0.88, "isotope": "14N", "quadrupole_coupling_size_MHz": 1.3, "highest_NQR_line_MHz": 1.26}}}, "ground_state": {"method": "r²SCAN", "program": "dft", "energy_above_hull_meV_per_atom": 25, "magnetic_order": "antiferromagnetic", "kind_of_order_is_decided_in_this_method": false}, "notes_on_the_results": {"notes": ["By Löwdin's projections, Co's d orbitals hold 7.53 electrons, and dxy + dx²−y² − (dxz + dyz)/2 − dz² is −0.23, with z along the axis of Vzz. These counts move charge from anions to cations, so they compare only between sites with like neighbours, and to about 0.03 electron. A positive imbalance makes Vzz more positive, but uneven p orbitals, which aren't counted, often outweigh it.", "At Sr, N1 and N2, a coarser mesh of k-points may change the gradient by up to a quarter, or by 0.04 × 10²¹ V/m² where it is small.", "Where the asymmetry is near 1, Vzz's sign and axis say little.", "The remaining notes are on the crystal's structure and ground state.", "The crystal lies 25 meV per atom above another structure of this formula, one from Alexandria in space group C2/m.", "The magnetic order is undecided, since the lowest states are too close to rank with confidence.", "The ground state's bands, in r²SCAN, touch or overlap only slightly, and that functional can close a real gap."]}, "run_times": {"this_property": ["r²SCAN single point with electric field gradients, 2 runs (20 atoms, spin-polarised): 54 s (324 k-points) and 95 s (704 k-points) on 16 vCPUs (Intel Xeon).", "r²SCAN single point (20 atoms, 324 k-points, spin-polarised): 49 s on 16 vCPUs (AMD EPYC).", "Together these used 53 vCPU-minutes."]}}